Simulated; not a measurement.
{"formula": "BaMnF5", "space_group": "P2_12_12_1", "property": "lattice thermal conductivity", "of": {"temperature_K": 300}, "method": {"name": "the phonons' Boltzmann equation with three-phonon, four-phonon and isotope scattering but none by spins, and wave-like tunnelling between branches, on forces from r²SCAN+U", "program": "The DFT code, phono3py 4.13 and FourPhonon 1.3, with our own scripts for the force constants", "known_error": "In our test of r²SCAN near 300 K on 7 crystals with such strongly damped phonons, it was typically a factor of 1.4 from the measured value, and mostly too low. None of those was a metal or a magnet, or held hydrogen."}, "notes": ["The conductivity is a mean over directions, for the perfect lattice as it is at 0 K, whether or not that survives to this temperature.", "The force constants were fitted to the forces in 70 randomly displaced supercells, with Born charges found by perturbation theory with PBEsol+U, on the crystal as relaxed in that, with a U of 3.9 eV on Mn.", "The forces are those of the ferromagnetic state that was calculated, at 0 K. Heat that the spins carry is left out, and so is their scattering of phonons. That scattering would lower the lattice's part, above all where the spins are disordered. In our test at 300 K, MnF₂, MnO and MnTe, and NiO and Fe₂O₃ with a U, came out at 0.7 to 1.4 times their measured conductivities, but Cr₂O₃ at 3.4 times.", "The strongest bonds set the cubic forces' share, which says little of a loosely held atom.", "The carriers' medians are weighted by the heat that each mode carries, and that of the free path needn't be the product of the other two. These medians follow whichever modes still carry the heat, so more scattering can raise them.", "Branches are counted from the lowest at each wavevector.", "The phonons' mesh has 189 wavevectors, and a listed mode's share of the heat is that of all its equivalent wavevectors together. The modes nearest Γ also stand for the longer waves that the mesh misses, so their shares, and those of the lowest frequencies, depend on the mesh.", "Tunnelling between branches is in the conductivity, and is left out of the shares of the heat and of the medians.", "The heat capacity and the diffusivity too are the vibrations' alone.", "Wavevectors q are in the reciprocal axes of the conventional cell.", "The remaining notes are on the crystal's structure and ground state.", "In our tests on five chlorides and bromides, the gap in r²SCAN with a U was up to 1.5 eV too narrow. We have tested no fluoride, whose gap may be several eV too narrow.", "r²SCAN+U can choose the wrong magnetic order, or give one to a crystal that really has none."], "caution": "Some of these results are doubtful; see the notes after them.", "structure": {"cell": {"a": 4.836, "b": 5.82, "c": 14.148}, "sites": [["Ba", "4a", 0.2362, 0.1301, 0.1617], ["Mn", "4a", 0.1568, 0.114, 0.4159], ["F", "4a", -0.0012, 0.8857, 0.4874], ["F", "4a", 0.0533, 0.8755, 0.003], ["F", "4a", 0.1463, 0.615, 0.1651], ["F", "4a", 0.1942, 0.1293, 0.8226], ["F", "4a", 0.2047, 0.6465, 0.8416]], "relaxed_in": "r²SCAN+U (U = 1.7 eV on Mn)", "starting_structure": "a measured one from the Crystallography Open Database"}, "values": {"conductivity_W_per_m_K": 1.0, "conductivity_by_axis_W_per_m_K": {"a": 0.92, "b": 1.0, "c": 1.1}, "isotopically_pure_conductivity_W_per_m_K": 1.0, "conductivity_in_100_nm_grains_W_per_m_K": 0.93, "conductivity_by_axis_within_one_100_nm_grain_W_per_m_K": {"a": 0.87, "b": 0.95, "c": 0.97}, "frequency_below_which_heat_is_carried_in_100_nm_grains_cm-1": {"50%": 46, "90%": 154}, "percent_of_heat_by_the_lowest_three_branches_in_100_nm_grains": 52, "lattice_thermal_diffusivity_mm2_per_s": 0.4, "isochoric_heat_capacity_MJ_per_m3_K": 2.51, "heat_carriers": {"median_free_path_nm": 6.3, "median_speed_km_per_s": 1.9, "median_lifetime_ps": 3.0, "percent_of_heat_capacity_that_carries_half_the_heat": 0.85}, "frequency_below_which_heat_is_carried_cm-1": {"50%": 43, "90%": 136}, "percent_of_heat_by_frequency_cm-1": {"0 to 50": 62, "50 to 100": 25, "100 to 150": 4, "150 to 200": 1, "200 to 250": 2, "250 to 300": 1, "over 300": 5}, "percent_of_heat_by_branch": {"1": 23, "2": 22, "3": 11, "4": 5, "5": 14, "6": 2, "7 to 84": 24}, "modes_that_carry_the_most_heat": [{"branch": 2, "at": "q = (0, 0, 1/3)", "equivalent_wavevectors": 2, "frequency_cm-1": 18, "speed_km_per_s": 2.3, "lifetime_ps": 23, "percent_of_heat": 4.0}, {"branch": 1, "at": "q = (0, 1/7, 0)", "equivalent_wavevectors": 2, "frequency_cm-1": 19, "speed_km_per_s": 2.3, "lifetime_ps": 21, "percent_of_heat": 3.6}, {"branch": 5, "at": "q = (0, 1/7, 1/3)", "equivalent_wavevectors": 4, "frequency_cm-1": 48, "speed_km_per_s": 3.9, "lifetime_ps": 3.8, "percent_of_heat": 3.2}, {"branch": 5, "at": "q = (1/9, 0, 1/3)", "equivalent_wavevectors": 4, "frequency_cm-1": 43, "speed_km_per_s": 3.8, "lifetime_ps": 4.0, "percent_of_heat": 3.0}, {"branch": 3, "at": "q = (0, 1/7, 0)", "equivalent_wavevectors": 2, "frequency_cm-1": 30, "speed_km_per_s": 3.5, "lifetime_ps": 6.5, "percent_of_heat": 2.6}, {"branch": 5, "at": "q = (0, 0, 1/3)", "equivalent_wavevectors": 2, "frequency_cm-1": 39, "speed_km_per_s": 3.6, "lifetime_ps": 6.1, "percent_of_heat": 2.6}, {"branch": 2, "at": "q = (1/9, 1/7, 0)", "equivalent_wavevectors": 4, "frequency_cm-1": 23, "speed_km_per_s": 2.0, "lifetime_ps": 11, "percent_of_heat": 2.4}, {"branch": 2, "at": "q = (1/9, 0, 1/3)", "equivalent_wavevectors": 4, "frequency_cm-1": 28, "speed_km_per_s": 2.4, "lifetime_ps": 7.7, "percent_of_heat": 2.4}], "heat_capacity_weighted_anharmonic_linewidth_percent_of_frequency": 4.9, "cubic_forces_at_classical_thermal_displacements_percent_of_harmonic": 20, "four_phonon_percent_of_heat_carrying_phonons_scattering": 13, "tunnelling_percent_of_conductivity": 34}, "ground_state": {"method": "r²SCAN+U", "program": "dft", "energy_above_hull_meV_per_atom": 0, "magnetic_order": "ferromagnetic", "kind_of_order_is_decided_in_this_method": false}, "notes_on_the_results": {"notes": ["The conductivity would be 10% higher without four-phonon scattering, and unchanged in the relaxation-time approximation.", "Our own correction for the longest sound waves, which phono3py's mesh samples poorly, gives 11% of the conductivity.", "The grains' walls are taken to scatter every phonon. The conductivity in grains includes 0.35 W/(m K) of tunnelling, which was calculated again with the walls' scattering added to the modes' widths. The values by axis within one grain include tunnelling.", "Tunnelling isn't calculated again for the mean values without four-phonon scattering and with one isotope of each element, but is held at 0.35 W/(m K).", "By the fitted force constants, the lowest optical mode at Γ is 33 cm⁻¹, moving the atoms mostly along a, with 42% of its kinetic energy on Ba, 36% on F and 23% on Mn; and the lowest mode of the waves that double the cell, at q = (0, 0, 1/2), is 21 cm⁻¹, moving the atoms mostly along a, with 48% of its kinetic energy on Ba, 33% on F and 20% on Mn. Under 40 cm⁻¹ the fit can be off by tens of cm⁻¹, and can hide a weak instability. A mode can be low because its atoms are heavy, so these shares needn't show which atom is held most loosely.", "At 300 K its phonons are strongly damped. Heat then also shifts their frequencies, which is left out, and can change the value by a third or more.", "A separate calculation of its harmonic spectrum, by frozen waves, found no imaginary mode at its own wavevectors.", "The remaining notes are on the crystal's structure and ground state.", "The magnetic order is undecided, since the lowest states are too close to rank with confidence.", "The gap depends on the order: in r²SCAN+U and on the same k-points, another state, with opposed spins and no net moment, has a gap that is 0.11 eV wider."]}, "run_times": {"this_property": ["Drawing of randomly displaced supercells: 3 s on 4 vCPUs (Intel Xeon).", "r²SCAN+U single point, 74 runs (spin-polarised): from 36 s (84 atoms, 8 k-points) to 4.9 min (140 atoms, 16 k-points) on 16 vCPUs, summing to 2.2 h.", "PBEsol+U single point, 2 runs (28 atoms, 24 k-points, spin-polarised): 37 s each on 4 vCPUs (AMD EPYC).", "PBEsol+U single point (28 atoms, 100 k-points, spin-polarised): 36 s on 16 vCPUs (AMD EPYC).", "PBEsol+U search for the lowest filling of the orbitals (28 atoms, 9 k-points, spin-polarised, light settings): 25 s on 4 vCPUs (AMD EPYC).", "PBEsol+U relaxation (28 atoms, 24 k-points, spin-polarised, 7 steps): 34 s on 16 vCPUs (AMD EPYC).", "PBEsol+U single point with band energies, 2 runs (28 atoms, 100 k-points, spin-polarised): 43 s (bands at 11 k-points) and 63 s (bands at 49 k-points) on 16 vCPUs (AMD EPYC).", "PBEsol+U DFPT permittivity and Born charges with their ground state (28 atoms, 40 k-points, 160-point k-mesh for the field's response in a reduced basis, spin-polarised): 8.0 min on 16 vCPUs (AMD EPYC).", "phono3py and FourPhonon, phonon Boltzmann transport with three-phonon scattering and randomly sampled four-phonon processes, after a fit of force constants to given forces (28 atoms, 189 three-phonon q-points): 7.9 min on 16 vCPUs (Intel Xeon).", "Together these used 41 vCPU-hours."]}}